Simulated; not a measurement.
{"formula": "SnGeTe2", "space_group": "R3m", "property": "point defect", "of": {"defect": "Ni on Ge's site"}, "method": {"name": "HSE06 supercell at one k-point, with the atoms held where r²SCAN+rVV10 left them after a search in PBEsol, and corrected for its size", "program": "VASP 6.6.1, with our DFT code for the band gap and the permittivities, and pydefect 0.10.1 for the correction", "known_error": "Twelve levels of V to Ni in five semiconductors, none an oxide or halide, lay 0.2 eV too near the valence band on average and up to 0.75."}, "notes": ["Charges from +2 to −2 were calculated, in a supercell of 48 atoms whose images lie 12.0 Å apart. There, at one mean-value k-point, away from Γ, VASP relaxed 26 defect structures with PBEsol, and then, with r²SCAN+rVV10, the best at each charge that the defect held. A relaxation stops, often at its first step in the second functional, once it is predicted to gain under 4 meV more in the first or 8 meV in the second, and that gain is counted. One that runs out of steps may have up to 50 meV left. The size correction (after Kumagai and Oba) uses a static permittivity of 23 to 30 by axis.", "Where Ni has a partly filled d or f shell, its levels are less sure, since its structures and spins are r²SCAN's, and a hybrid too can misplace such a shell.", "An electron that might trap itself beside it wasn't sought. Only the nearest neighbours are listed, so longer bonds may be left out.", "The remaining notes are on the crystal's structure and ground state.", "With spin–orbit coupling a gap in r²SCAN+rVV10 is usually too narrow, so it needn't be nearer the real one than the gap without."], "caution": "The crystal's structure or ground state is in some doubt; see the notes after the results.", "structure": {"cell": {"a": 4.184, "c": 24.708}, "sites": [["Sn", "3a", 0, 0, 0], ["Ge", "3a", 0, 0, 0.1752], ["Te", "3a", 0, 0, 0.5974], ["Te", "3a", 0, 0, 0.7841]], "relaxed_in": "r²SCAN+rVV10", "starting_structure": "a calculated one from the Alexandria database"}, "values": {"host_band_gap_eV": 0.28, "stable_charges": [0], "transition_levels": []}, "ground_state": {"method": "r²SCAN+rVV10", "program": "our DFT code", "energy_above_hull_meV_per_atom": 63, "magnetic_order": "none"}, "notes_on_the_results": {"notes": ["VASP then ran HSE06 on three of the defect's structures and on the perfect cell, with the atoms held. Those are the states that were stable in r²SCAN or might become so, and the hybrid hasn't tested any other charge. The valence-band top is the perfect cell's highest level, moved by r²SCAN's step from its k-point to the true top, and the gap of 0.3 eV is HSE06's by our DFT code. Spin–orbit coupling is left out, and may narrow that gap by up to a few tenths of an eV.", "The defect is neutral at every Fermi level, with no level found in the gap. No positive state was found to be stable in the gap. No negative state was found to be stable in the gap (though the crossing (0/−2) lies only 0.16 eV inside the conduction band).", "Counting from the valence-band top, the study from r²SCAN+rVV10's energies, in the same gap, has (0/−2) at 0.14 eV.", "At a charge of 0, with two unpaired electrons and 79% of the atoms' spin on one Ni, it has 5 Te at 2.61 to 3.12 Å, where Ge had 6 Te at 2.81 to 3.26 Å (of which 1 Te is now 3.61 Å away).", "The remaining notes are on the crystal's structure and ground state.", "Another structure of this formula, one from Alexandria in space group R-3m, lies 27 meV per atom below the crystal.", "In r²SCAN+rVV10, a gap as narrow as this crystal's is often half the real one, or less."]}, "run_times": {"this_property": ["Our DFT code, r²SCAN single point, 2 runs (4 atoms): 3 s (100 k-points) and 6 s (392 k-points) on 4 vCPUs (AMD EPYC).", "Our DFT code, r²SCAN single point with band energies, 6 runs (4 atoms): from 4 s (242 k-points, bands at 9 k-points) to 9 s (242 k-points, bands at 151 k-points) on 4 vCPUs (AMD EPYC), summing to 40 s.", "Our DFT code, HSE06 single point with band energies (4 atoms, 196 k-points, bands at 7 k-points): 1.7 min on 16 vCPUs (AMD EPYC).", "Our DFT code, r²SCAN DFPT Γ-point phonons, permittivity and Born charges with their ground state (4 atoms, 242 k-points, 1,024-point k-mesh for the density and further k-points of its own for the field's response): 35 s on 16 vCPUs (AMD EPYC).", "pydefect, finite-size charge corrections, 31 runs: 2 to 3 s each on 4 vCPUs, summing to 76 s.", "Its runs, timed or not, include those on the perfect crystal, and the semilocal search for the defect's structures."]}}